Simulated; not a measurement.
{"formula": "Cr2MnPd9", "space_group": "P4/mmm", "property": "magnetic moments under pressure", "method": {"name": "r²SCAN, from cells of slightly less and more volume with the shape and atoms relaxed, at 0 K", "program": "dft", "known_error": "In our tests of r²SCAN on three strongly magnetic metals, the net moment's fall with pressure was within 12% of the measured one in two of them, but three times too small in YFe₂, and in 29 crystals whose d ln m/d ln V was 1 or more, another meta-GGA found no magnetic order in half, and typically differed by a factor of two in the rest."}, "notes": ["The remaining notes are on the crystal's structure and ground state.", "r²SCAN puts the magnetic metals Cr, Fe and Co too low in energy beside many of their compounds, so one that has been made can seem unstable, most of all where that element is among its competing phases.", "r²SCAN can give a metal moments that are too large, or that the real one lacks, and can choose the wrong order."], "structure": {"cell": {"a": 3.894, "c": 11.694}, "sites": [["Cr", "2g", 0, 0, 0.3345], ["Mn", "1a", 0, 0, 0], ["Pd", "1c", 0.5, 0.5, 0], ["Pd", "2e", 0, 0.5, 0.5], ["Pd", "2h", 0.5, 0.5, 0.334], ["Pd", "4i", 0, 0.5, 0.1677]], "relaxed_in": "r²SCAN", "starting_structure": "a calculated one from the Alexandria database"}, "values": {"log_moment_slope_with_log_volume": 0.46, "hydrostatic_bulk_modulus_GPa": 167}, "ground_state": {"method": "r²SCAN", "program": "dft", "energy_above_hull_meV_per_atom": 8, "magnetic_order": "antiferromagnetic"}, "notes_on_the_results": {"notes": ["With 2% less and more volume (steps of 0.02 in ln V), and the shape and atoms relaxed, in the same magnetic order, the pressure changes by +3.52 and −3.17 GPa, which is a bulk modulus of 167 GPa. Each 1% of volume changes a by 0.33% and c by 0.34%.", "The integral of the spin density's size, which is 1.04 μB per atom, changes by −0.94% when squeezed and by +0.91% when stretched, so d ln m/d ln V is 0.46."]}, "run_times": {"this_property": ["r²SCAN relaxation in a fixed cell, 7 runs (24 atoms, 243 k-points, spin-polarised): from 43 s (1 step) to 3.1 min (4 steps) on 16 vCPUs (Intel Xeon), summing to 9.9 min."]}}